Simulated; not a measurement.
{"formula": "ZrS2", "space_group": "R-3m", "property": "point defect", "of": {"defect": "Al on Zr's site"}, "method": {"name": "r²SCAN+rVV10 supercell at one k-point, searched from several starting structures in PBEsol, corrected for its size, and set against HSE06's band edges", "program": "VASP 6.6.1, with our DFT code for the band edges and the permittivity, and pydefect 0.10.1 for the correction", "known_error": "Twenty-four acceptors' levels were 0.26 eV from measured ones on average, and mostly too deep; formation energies were 0.5 eV off for Schottky and Frenkel pairs, nearly all in halides, and a like calculation of neutral oxygen vacancies was 0.8 eV off."}, "notes": ["Charges from +1 to −1 were calculated, in a supercell of 48 atoms whose images lie 9.7 Å apart. There, at one mean-value k-point, away from Γ, VASP relaxed nine defect structures with PBEsol, and then, with r²SCAN+rVV10, the best at each charge that the defect held. A relaxation stops, often at its first step in the second functional, once it is predicted to gain under 4 meV more in the first or 8 meV in the second, and that gain is counted. One that runs out of steps may have up to 50 meV left. The size correction (after Kumagai and Oba) uses a static permittivity of 6 to 43 by axis.", "This Al has no valence electron left to give once the defect's charge is −1, so at +1 the further holes are on the host's atoms. Only the nearest neighbours are listed, so longer bonds may be left out.", "The remaining notes are on the crystal's structure and ground state.", "The gap in r²SCAN+rVV10 is typically 20 to 30% too narrow, by our tests."], "caution": "Some of these results are doubtful; see the notes after them.", "structure": {"cell": {"a": 3.676, "c": 35.553}, "sites": [["Zr", "6c", 0, 0, 0.0824], ["S", "6c", 0, 0, 0.2104], ["S", "6c", 0, 0, 0.3752]], "relaxed_in": "r²SCAN+rVV10", "starting_structure": "a calculated one from the Alexandria database"}, "values": {"host_band_gap_eV": 1.63, "stable_charges": [1, -1], "further_charges_may_be_stable": true, "transition_levels": [{"charges": "+1/-1", "above_valence_band_eV": 0.29, "below_conduction_band_eV": 1.34}], "formation_energy_with_fermi_level_at_valence_band_top_eV": {"+1": 1.38, "-1": 1.96}, "formation_energy_with_fermi_level_in_mid_gap_eV": 1.15, "growth_for_these_energies": {"favours_the_defect": "most", "chemical_potentials_from_elements_at_0_K_eV": {"Al": -2.58, "Zr": -4.62}, "in_equilibrium_with": ["solid ZrS₃ from the Materials Project", "solid Al₂S₃ from the Materials Project"]}}, "ground_state": {"method": "r²SCAN+rVV10", "program": "our DFT code", "energy_above_hull_meV_per_atom": 0, "magnetic_order": "none"}, "notes_on_the_results": {"notes": ["Aligned by the mean electrostatic potential, HSE06's valence-band top lies 0.31 eV below r²SCAN+rVV10's, and its conduction-band bottom 0.19 eV above r²SCAN+rVV10's, whose gap is 1.13 eV with the supercell's settings. Unless it is said below, a deep level stays put while those edges move, so its depth changes by that edge's shift.", "The level (+1/−1) takes more than one electron at once, but there the charge 0 lies 0.05 eV higher with its hole self-trapped (and its self-interaction taken out), so near that a negative U isn't shown.", "At a charge of −1, it has 6 S at 2.45 to 2.48 Å, where Zr had 6 S at 2.57 Å. At a charge of +1, it has 6 S at 2.27 to 2.58 Å, where Zr had 6 S at 2.57 Å, and lies 0.5 Å off the site, and 2 S atoms have moved 0.7 Å towards the defect's site, and two S have formed a bond of 2.20 Å.", "The following capture's numbers are only for information, and aren't settled, since one of its two states is never stable. At a charge of 0 the defect can capture an electron from the conduction-band bottom, which frees 1.39 eV. The atoms then move, by 3.4 amu^½ Å in mass-weighted distance, and give 0.62 eV to phonons, so the emission peaks at 0.77 eV. Of that relaxation, 0.20 eV is the correction for the cell's size, mostly for the ions' polarisation beyond it. The motion and its forces are only those within the cell. By the forces that set off that motion, the phonons' mean energy is 28 meV, and so the Huang–Rhys factor is 22. That makes the band 0.31 eV wide at half its height in the cold, and 0.44 eV at 300 K. The two states' parabolas cross 0.24 eV up, which is the classical barrier to capture without light. Any error in HSE06's gap passes into these energies. This capture is at the level (0/−1), 0.24 eV above the valence-band top and 1.39 eV below the conduction-band bottom. That isn't among the levels above, since the state at a charge of 0 misses being stable by 0.05 eV where it comes nearest. In that state the hole traps itself. It is shared by two S, which close from 3.44 to 3.10 Å and hold 32% and 31% of its orbital.", "With the Fermi level at the valence-band top, the formation energy is 1.72 eV at a charge of 0. By these runs that charge is never stable."]}, "run_times": {"this_property": ["Our DFT code, r²SCAN single point, 2 runs (6 atoms): 6 s (100 k-points) and 7 s (338 k-points) on 4 vCPUs (AMD EPYC).", "Our DFT code, r²SCAN single point with band energies, 3 runs (6 atoms, 100 k-points): from 5 s (bands at 8 k-points) to 9 s (bands at 61 k-points) on 4 vCPUs (AMD EPYC), summing to 20 s.", "Our DFT code, HSE06 single point with band energies, 2 runs (6 atoms, 121 k-points): 61 s (bands at 1 k-point) and 64 s (bands at 2 k-points) on 16 vCPUs (Intel Xeon).", "Our DFT code, r²SCAN single point with band energies (6 atoms, 128 k-points, bands at 4 k-points): 9 s on 4 vCPUs (Intel Xeon).", "Our DFT code, r²SCAN DFPT Γ-point phonons, permittivity and Born charges with their ground state (6 atoms, 121 k-points, 392-point k-mesh for the density and further k-points of its own for the field's response): 33 s on 16 vCPUs (Intel Xeon).", "pydefect, finite-size charge corrections, 15 runs: 2 to 3 s each on 4 vCPUs (Intel Xeon), summing to 35 s.", "Its runs, timed or not, include those on the perfect crystal, and any on an element, but not those behind its hull of competing phases."]}}